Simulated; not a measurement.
{"formula": "PdCl2", "space_group": "Pnnm", "property": "electric field gradients and quadrupole couplings", "method": {"name": "r²SCAN+rVV10", "program": "dft", "known_error": "In our tests on 74 crystals, 83 quadrupole couplings of various elements lay typically 10% from the measured ones, and within 25% four times in five, though small ones can be far off."}, "notes": ["The gradients are for atoms at rest. Vzz is the tensor's principal value of largest size. A coupling is the size of eQVzz/h, for the isotope's tabulated quadrupole moment Q (Stone, IAEA, INDC(NDS)-0833, 2021).", "The remaining notes are on the crystal's structure and ground state.", "A real form can lie above another if it is made at high pressure or temperature. DFT can also misrank two forms, as r²SCAN puts rutile above anatase, and hcp Co above bcc."], "caution": "The crystal's structure or ground state is in some doubt; see the notes after the results.", "values": {"sites": {"Pd": {"Vzz_1e21_V_per_m2": null}, "Cl": {"Vzz_1e21_V_per_m2": -19.2, "asymmetry": 0.24, "Vzz_axis": "at 90° to its shortest bond (to Pd)", "isotope": "35Cl", "quadrupole_coupling_size_MHz": 37.9, "highest_NQR_line_MHz": 19.1}}}, "structure": {"cell": {"a": 3.676, "b": 10.851, "c": 3.374}, "sites": [["Pd", "2a", 0, 0, 0], ["Cl", "4g", 0.3323, 0.3654, 0]], "relaxed_in": "r²SCAN+rVV10", "starting_structure": "a calculated one from the Materials Project"}, "ground_state": {"method": "r²SCAN+rVV10", "program": "dft", "energy_above_hull_meV_per_atom": 36, "magnetic_order": "none"}, "notes_on_the_results": {"notes": ["In 10²¹ V/m², Vzz comes out as −23.4 (asymmetry 0.08) at Pd. That isn't given as a value, since it's what is left of large parts that cancel, on which our codes have disagreed.", "By Löwdin's projections, Cl's p orbital along the axis of Vzz holds 1.97 electrons, and the two across it 1.67 each on average. These counts move charge from anions to cations, so they compare only between sites with like neighbours, and to about 0.03 electron. In our tests such counts followed large changes of a gradient, but not always those of about 10%.", "The remaining notes are on the crystal's structure and ground state.", "The crystal's relaxation began in space group P2/m with 6 atoms in the primitive cell, and ended within 0.03 Å of the higher symmetry of space group Pnnm.", "The crystal lies 36 meV per atom above another structure of this formula, one from the Materials Project in space group P2_1/c.", "In our tests on compounds of Rh, Ir, Pd, Pt or Au with oxygen or a halogen, so narrow a gap in r²SCAN+rVV10 was typically 45 to 65% narrower than HSE06's, which may itself be too wide."]}, "run_times": {"this_property": ["r²SCAN+rVV10 single point with electric field gradients (6 atoms, 300 k-points): 9 s on 4 vCPUs (AMD EPYC).", "r²SCAN+rVV10 single point (6 atoms, 300 k-points): 12 s on 4 vCPUs (AMD EPYC).", "Together these used 84 vCPU-seconds."]}}